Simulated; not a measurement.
{"formula": "AgIn(BF4)2", "space_group": "P-3", "property": "effective masses", "method": {"name": "r²SCAN without spin–orbit coupling or phonons, as the bare bands' conductivity masses, averaged over each edge's carriers at 300 K", "program": "The DFT code and BoltzTraP2 26.3.1", "known_error": "We have no test on bands as narrow as its holes', whose masses depend strongly on the functional, and whose real carriers often hop as small polarons, while in our tests the electrons' masses of 12 semiconductors were 8% off HSE06's."}, "notes": ["A carrier's mass is the harmonic mean over directions.", "The distance to the next band is the least at one k-point, among the states within 0.1 eV of the edge.", "A density-of-states mass gives the effective density of states at 300 K, and can lie under the conductivity mass where a band isn't parabolic.", "Values are capped at 50 mₑ. A heavier mass is only rough, and the interpolation's noise can make it far too light.", "The remaining notes are on the crystal's structure and ground state.", "r²SCAN puts Cu's and Ag's filled d levels too high, so such a compound's gap is typically 1 to 2 eV too narrow, and can close."], "caution": "Some of these results are doubtful; see the notes after them.", "structure": {"cell": {"a": 5.005, "c": 8.287}, "sites": [["Ag", "1a", 0, 0, 0], ["In", "1b", 0, 0, 0.5], ["B", "2d", "1/3", "2/3", 0.2515], ["F", "2d", "1/3", "2/3", 0.422], ["F", "6g", 0.0707, 0.3995, 0.1975]], "relaxed_in": "r²SCAN", "starting_structure": "a calculated one from the Alexandria database"}, "values": {"electron_mass_mₑ": 0.78, "electron_masses_by_direction_mₑ": {"in the ab plane": 0.93, "along c": 0.58}, "electron_density_of_states_mass_mₑ": 0.79, "effective_density_of_conduction_states_at_300_K_per_cm3": 1.7e+19, "conduction_bottom_at": "A", "distance_to_the_next_conduction_band_eV": 1.96, "hole_mass_mₑ": "over 50", "hole_masses_by_direction_mₑ": {"in the ab plane": "over 50", "along c": "over 50"}, "hole_density_of_states_mass_mₑ": 40, "effective_density_of_valence_states_at_300_K_per_cm3": 6.3e+21, "valence_top_at": "M", "distance_to_the_next_valence_band_eV": 0.0}, "ground_state": {"method": "r²SCAN", "program": "dft", "energy_above_hull_meV_per_atom": 48, "magnetic_order": "none"}, "notes_on_the_results": {"notes": ["Holes, whose edge lies at M: 59 mₑ in the ab plane and 93 along c, with a harmonic mean of 67. Their density-of-states mass, with all bands and valleys, is 39.9 mₑ. At the edge's own wavevector, the next band lies 0.05 eV lower. Among the states within 0.1 eV of the edge, that vertical distance falls to zero.", "HSE06 puts the valence top at K, so the holes' masses may differ from these."]}, "run_times": {"this_property": ["r²SCAN single point with band energies, 3 runs (12 atoms, 75 k-points): from 7 s (bands at 1 k-point) to 17 s (bands at 84 k-points) on 4 vCPUs (AMD EPYC), summing to 34 s.", "r²SCAN single point with band energies, 3 runs (12 atoms, 75 k-points): from 8 s (bands at 244 k-points) to 16 s (bands at 320 k-points) on 16 vCPUs (AMD EPYC), summing to 33 s.", "BoltzTraP2, band interpolation and Boltzmann transport (12 atoms, 4 bands, 344 irreducible k-points): 6 s on 4 vCPUs (AMD EPYC).", "Together these used 11 vCPU-minutes."]}}